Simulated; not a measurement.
{"formula": "AgZrO(PO4)", "space_group": "C2/c", "property": "infrared spectrum", "method": {"name": "r²SCAN, from the harmonic vibrations at Γ and the Born charges", "program": "dft", "known_error": "In our tests of r²SCAN on 200 measured infrared and Raman lines of 41 crystals, half of the frequencies were within 1.6% and nine in ten within 7%, soft ones worst, but no intensity was compared with a measurement."}, "notes": ["By symmetry, the optical modes are 9Ag + 12Bg, seen in Raman spectra alone; and 11Au + 13Bu, seen in infrared spectra alone.", "Only a few kinds of bond are examined in naming a mode's motion, so it may also stretch others.", "The lines are at their harmonic, transverse frequencies. Stability away from Γ wasn't calculated. Intensities are areas, averaged over directions and for a mole of the formula as it's written. A relative one has the largest as 100, and is null where symmetry forbids the line. Brackets give the direction of the field that is absorbed. Only the main shares of the kinetic energy are given.", "The remaining notes are on the crystal's structure and ground state.", "r²SCAN puts Cu's and Ag's filled d levels too high, so such a compound's gap is typically 0.8 to 1.5 eV too narrow, and can close."], "caution": "Some of these results are doubtful; see the notes after them.", "structure": {"cell": {"a": 7.148, "b": 8.741, "c": 7.641, "beta": 116.9}, "sites": [["Ag", "4e", 0, 0.3264, 0.25], ["Zr", "4a", 0, 0, 0], ["P", "4e", 0, 0.6748, 0.25], ["O", "4e", 0, 0.0749, 0.25], ["O", "8f", 0.0736, 0.224, 0.6281], ["O", "8f", 0.1792, 0.4317, 0.8863]], "relaxed_in": "r²SCAN", "starting_structure": "a calculated one from the Alexandria database"}, "values": {"infrared_active_lines": 24, "strongest_line_cm-1": 441, "its_intensity_km_per_mol": 1825, "total_intensity_km_per_mol": 9017, "highest_polar_longitudinal_frequency_cm-1": 1115, "lines": [{"frequency_cm-1": 34, "symmetry": "Bg", "relative_intensity": null, "raman_active": true, "kinetic_energy": "Ag 94%"}, {"frequency_cm-1": 35, "symmetry": "Bu (⊥ b)", "relative_intensity": 1, "raman_active": false, "kinetic_energy": "Ag 62%, Zr 17%"}, {"frequency_cm-1": 44, "symmetry": "Bg", "relative_intensity": null, "raman_active": true, "kinetic_energy": "Ag 82%"}, {"frequency_cm-1": 52, "symmetry": "Bu (⊥ b)", "relative_intensity": 3, "raman_active": false, "kinetic_energy": "Ag 60%, O 22%"}, {"frequency_cm-1": 74, "symmetry": "Bg", "relative_intensity": null, "raman_active": true, "kinetic_energy": "O 69%, Ag 23%"}, {"frequency_cm-1": 110, "symmetry": "Bu (⊥ b)", "relative_intensity": 3, "raman_active": false, "kinetic_energy": "Zr 72%, O 20%"}, {"frequency_cm-1": 117, "symmetry": "Au (∥ b)", "relative_intensity": 0, "raman_active": false, "kinetic_energy": "Zr 46%, O 39%"}, {"frequency_cm-1": 119, "symmetry": "Ag", "relative_intensity": null, "raman_active": true, "kinetic_energy": "Ag 75%, O 21%"}, {"frequency_cm-1": 130, "symmetry": "Bg", "relative_intensity": null, "raman_active": true, "kinetic_energy": "O 87%"}, {"frequency_cm-1": 145, "symmetry": "Bu (⊥ b)", "relative_intensity": 11, "raman_active": false, "kinetic_energy": "O 76%, Zr 17%"}, {"frequency_cm-1": 156, "symmetry": "Au (∥ b)", "relative_intensity": 0, "raman_active": false, "kinetic_energy": "Ag 37%, Zr 33%, O 27%"}, {"frequency_cm-1": 179, "symmetry": "Bu (⊥ b)", "relative_intensity": 24, "raman_active": false, "kinetic_energy": "O 66%, Zr 28%"}, {"frequency_cm-1": 188, "symmetry": "Ag", "relative_intensity": null, "raman_active": true, "kinetic_energy": "O 77%, Ag 19%", "motion": "turns PO₄ groups"}, {"frequency_cm-1": 206, "symmetry": "Bu (⊥ b)", "relative_intensity": 7, "raman_active": false, "kinetic_energy": "O 64%, Zr 32%"}, {"frequency_cm-1": 228, "symmetry": "Bg", "relative_intensity": null, "raman_active": true, "kinetic_energy": "O 95%"}, {"frequency_cm-1": 234, "symmetry": "Bu (⊥ b)", "relative_intensity": 25, "raman_active": false, "kinetic_energy": "O 55%, Zr 37%"}, {"frequency_cm-1": 239, "symmetry": "Au (∥ b)", "relative_intensity": 6, "raman_active": false, "kinetic_energy": "Zr 51%, O 47%"}, {"frequency_cm-1": 275, "symmetry": "Bg", "relative_intensity": null, "raman_active": true, "kinetic_energy": "O 73%, P 27%", "motion": "shifts PO₄ groups"}, {"frequency_cm-1": 280, "symmetry": "Bu (⊥ b)", "relative_intensity": 16, "raman_active": false, "kinetic_energy": "O 87%", "motion": "turns PO₄ groups"}, {"frequency_cm-1": 286, "symmetry": "Ag", "relative_intensity": null, "raman_active": true, "kinetic_energy": "O 76%, P 21%", "motion": "shifts PO₄ groups"}, {"frequency_cm-1": 287, "symmetry": "Au (∥ b)", "relative_intensity": 29, "raman_active": false, "kinetic_energy": "O 48%, Zr 41%"}, {"frequency_cm-1": 290, "symmetry": "Bg", "relative_intensity": null, "raman_active": true, "kinetic_energy": "O 92%"}, {"frequency_cm-1": 294, "symmetry": "Au (∥ b)", "relative_intensity": 0, "raman_active": false, "kinetic_energy": "Zr 55%, O 34%"}, {"frequency_cm-1": 377, "symmetry": "Au (∥ b)", "relative_intensity": 16, "raman_active": false, "kinetic_energy": "O 95%", "motion": "bends PO₄ groups"}, {"frequency_cm-1": 386, "symmetry": "Ag", "relative_intensity": null, "raman_active": true, "kinetic_energy": "O 99%", "motion": "bends PO₄ groups"}, {"frequency_cm-1": 406, "symmetry": "Ag", "relative_intensity": null, "raman_active": true, "kinetic_energy": "O 99%", "motion": "bends PO₄ groups"}, {"frequency_cm-1": 439, "symmetry": "Au (∥ b)", "relative_intensity": 8, "raman_active": false, "kinetic_energy": "O 76%, Zr 24%", "motion": "bends PO₄ groups"}, {"frequency_cm-1": 441, "symmetry": "Bu (⊥ b)", "relative_intensity": 100, "raman_active": false, "kinetic_energy": "O 92%", "motion": "stretches Zr–O"}, {"frequency_cm-1": 475, "symmetry": "Au (∥ b)", "relative_intensity": 0, "raman_active": false, "kinetic_energy": "O 87%"}, {"frequency_cm-1": 488, "symmetry": "Ag", "relative_intensity": null, "raman_active": true, "kinetic_energy": "O 97%"}, {"frequency_cm-1": 535, "symmetry": "Bu (⊥ b)", "relative_intensity": 3, "raman_active": false, "kinetic_energy": "O 62%, P 34%", "motion": "bends PO₄ groups"}, {"frequency_cm-1": 565, "symmetry": "Bg", "relative_intensity": null, "raman_active": true, "kinetic_energy": "O 71%, P 29%", "motion": "bends PO₄ groups"}, {"frequency_cm-1": 574, "symmetry": "Au (∥ b)", "relative_intensity": 3, "raman_active": false, "kinetic_energy": "O 67%, P 29%", "motion": "bends PO₄ groups"}, {"frequency_cm-1": 580, "symmetry": "Ag", "relative_intensity": null, "raman_active": true, "kinetic_energy": "O 71%, P 29%", "motion": "bends PO₄ groups"}, {"frequency_cm-1": 580, "symmetry": "Bg", "relative_intensity": null, "raman_active": true, "kinetic_energy": "O 74%, P 26%", "motion": "bends PO₄ groups"}, {"frequency_cm-1": 588, "symmetry": "Bu (⊥ b)", "relative_intensity": 4, "raman_active": false, "kinetic_energy": "O 72%, P 24%", "motion": "bends PO₄ groups"}, {"frequency_cm-1": 727, "symmetry": "Bg", "relative_intensity": null, "raman_active": true, "kinetic_energy": "O 94%", "motion": "stretches Zr–O"}, {"frequency_cm-1": 970, "symmetry": "Bu (⊥ b)", "relative_intensity": 83, "raman_active": false, "kinetic_energy": "O 60%, P 40%", "motion": "stretches P–O antisymmetrically"}, {"frequency_cm-1": 983, "symmetry": "Bg", "relative_intensity": null, "raman_active": true, "kinetic_energy": "O 60%, P 40%", "motion": "stretches P–O antisymmetrically"}, {"frequency_cm-1": 986, "symmetry": "Au (∥ b)", "relative_intensity": 21, "raman_active": false, "kinetic_energy": "O 91%", "motion": "stretches P–O"}, {"frequency_cm-1": 991, "symmetry": "Bu (⊥ b)", "relative_intensity": 61, "raman_active": false, "kinetic_energy": "O 58%, P 42%", "motion": "stretches P–O antisymmetrically"}, {"frequency_cm-1": 997, "symmetry": "Ag", "relative_intensity": null, "raman_active": true, "kinetic_energy": "O 71%, P 29%", "motion": "stretches P–O"}, {"frequency_cm-1": 1000, "symmetry": "Au (∥ b)", "relative_intensity": 70, "raman_active": false, "kinetic_energy": "O 64%, P 36%", "motion": "stretches P–O antisymmetrically"}, {"frequency_cm-1": 1008, "symmetry": "Ag", "relative_intensity": null, "raman_active": true, "kinetic_energy": "O 89%", "motion": "stretches P–O"}, {"frequency_cm-1": 1071, "symmetry": "Bg", "relative_intensity": null, "raman_active": true, "kinetic_energy": "O 65%, P 35%", "motion": "stretches P–O antisymmetrically"}]}, "ground_state": {"method": "r²SCAN", "program": "dft", "energy_above_hull_meV_per_atom": 39, "magnetic_order": "none"}, "notes_on_the_results": {"notes": ["The second strongest line, at 970 cm⁻¹, is 83% as strong as the strongest, so a small error could make them change places.", "The Born charges, as means over directions and each element's atoms, are 1.24 for Ag, 5.89 for Zr, 4.18 for P and −2.26 for O. A line's dipole needn't follow from the mean Born charges, since their principal values run from 4.74 to 7.43 for Zr and from −5.30 to −1.14 for O."]}, "run_times": {"this_property": ["r²SCAN DFPT Γ-point phonons, permittivity and Born charges with their ground state (16 atoms, 45 k-points, further k-points of its own for the field's response): 27 s on 16 vCPUs (Intel Xeon)."]}}